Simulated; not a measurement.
{"formula": "DyMo6S8", "space_group": "R-3", "property": "orbital make-up of the electronic states", "method": {"name": "r²SCAN, with Löwdin's projections of the states", "program": "our DFT code", "known_error": "In our tests on 61 crystals, our DFT code and VASP agreed within 0.05 eV on a centre and 1 point on a share nine times in ten, but another choice of orbitals often changes a share by 10 to 60% of itself, and typically moves a centre by 0.1 eV, or by 0.3 for an early metal's d and 0.7 for a metal's p."}, "notes": ["Our DFT code projects the states on free atoms' orbitals, made orthogonal by Löwdin's method, and our own script averages over energy, so counts and shares are approximate.", "A shell's centre is the mean energy of the middle 80% of its filled states, over all its element's atoms, and its marks are the means around their 10% and 90% points. Its count includes its share of the bonds, so a formally empty shell has one too.", "Energies are from the Fermi level, and states are counted down to −17 eV. A shell may have gaps between its marks, so its centre is a mean and needn't be a level. Weight in a distant band can pull a mark far out, and the centre too.", "Densities of states are of both spins, and are converged to about 5%, except beside narrow peaks and in dips. Those at the Fermi level are averaged over about 0.1 eV, so beside a steep edge they take in its tail.", "The rest of the states lies in shells that aren't named, such as most elements' outer s, or in no orbital, as between the atoms. Most metals' empty p shells aren't projected on, so their neighbours' counts and shares take in part of that weight.", "The d shell of Dy is wide enough to take in part of the neighbours' states, so its weight in the filled states and at the Fermi level can be too high.", "The remaining notes are on the crystal's structure and ground state.", "Dy is calculated as trivalent, with its 4f electrons held in the core, so their moment and levels are left out. Its PAW file is pslibrary's, regenerated with an added f projector that was set by agreement with VASP."], "structure": {"cell": {"a": 9.125, "c": 11.322}, "sites": [["Dy", "3a", 0, 0, 0], ["Mo", "18f", 0.0179, 0.1757, 0.4024], ["S", "6c", 0, 0, 0.2383], ["S", "18f", 0.0022, 0.6221, 0.7489]], "relaxed_in": "r²SCAN", "starting_structure": "a calculated one from the Materials Project"}, "values": {"filled_shells": {"Dy 5d": {"electrons_per_atom": 1.7, "centre_eV": null, "lower_mark_eV": null, "upper_mark_eV": -0.7}, "Mo 4d": {"electrons_per_atom": 5.2, "centre_eV": -2.64, "lower_mark_eV": -7.0, "upper_mark_eV": -0.5}, "S 3p": {"electrons_per_atom": 4.5, "centre_eV": -3.96, "lower_mark_eV": -5.9, "upper_mark_eV": -1.6}}, "states_at_the_fermi_level_per_eV_per_atom": 0.37, "mean_states_per_eV_per_atom_in_ranges_from_the_fermi_level": {"−1.5 to 0 eV": 0.74, "−0.3 to 0 eV": 0.6, "0 to 0.3 eV": 0.22, "0 to 1.5 eV": 0.11}, "shares_at_the_fermi_level_percent": {"Mo 4d": 69, "S 3p": 24, "Dy 5d": 2, "the rest": 4}, "states_at_the_fermi_level_per_eV_per_atom_of_its_element": {"Dy 5d": 0.13, "Mo 4d": 0.64, "S 3p": 0.17}}, "ground_state": {"method": "r²SCAN", "program": "our DFT code", "energy_above_hull_meV_per_atom": 0, "magnetic_order_without_4f_moments": "none"}, "notes_on_the_results": {"notes": ["Part of Dy 5d lies far down, among the s bands, which pull its lower mark down to −12.8 eV, and can pull its centre too, which comes out at −4.66 eV, so neither is given as a value.", "Within 1.5 eV of the Fermi level the density of states, per eV and atom and averaged over about 0.1 eV, is highest (0.96) at −1.40 eV. It stays above half of that from −1.53 to −0.43 eV, which reaches beyond those 1.5 eV. Unaveraged, it is under 0.002, as in a gap or a very light band, from about +0.23 to +1.28 eV.", "The remaining notes are on the crystal's structure and ground state.", "The ground state's Fermi level lies about 0.2 eV below a gap of about 1.1 eV, with 1 hole between them for every 15 atoms."]}, "run_times": {"this_property": ["Our DFT code, r²SCAN single point with density of states (15 atoms, 6×6×6 k-mesh, 10×10×10 k-mesh for the density of states): 33 s on 16 vCPUs (AMD EPYC)."]}}